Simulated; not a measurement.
{"formula": "Bi3(TeO6)(BO3)", "space_group": "P6_3", "property": "point defect", "of": {"defect": "Be on B's site"}, "method": {"name": "r²SCAN supercell at one k-point, searched from several starting structures in PBEsol, corrected for its size, and set against HSE06's band edges", "program": "VASP 6.6.1, with our DFT code for the band edges and the permittivity, and pydefect 0.10.1 for the correction", "known_error": "Twenty-four acceptors' levels were 0.26 eV from measured ones on average, and mostly too deep; formation energies were 0.5 eV off for Schottky and Frenkel pairs, nearly all in halides, and a like calculation of neutral oxygen vacancies was 0.8 eV off."}, "notes": ["Charges from +1 to −1 were calculated, in a supercell of 84 atoms whose images lie 10.6 Å apart. There, at one mean-value k-point, away from Γ, VASP relaxed nine defect structures with PBEsol, and then, with r²SCAN, the best at each charge that the defect held. A relaxation stops, often at its first step in the second functional, once it is predicted to gain under 4 meV more in the first or 8 meV in the second, and that gain is counted. One that runs out of steps may have up to 50 meV left. The size correction (after Kumagai and Oba) uses a static permittivity of 18 to 44 by axis.", "This Be has no valence electron left to give once the defect's charge is −1, so at +1 the further holes are on the host's atoms. Only the nearest neighbours are listed, so longer bonds may be left out. In such a compound of Bi, HSE06's gap may be too wide as well as too narrow, and the levels' depths err with it. The edges' error also passes into the formation energies of charged states, and of those with a shallow or localised carrier.", "The remaining notes are on the crystal's structure and ground state.", "With spin–orbit coupling a gap in r²SCAN is usually too narrow, so it needn't be nearer the real one than the gap without."], "caution": "Some of these results are doubtful; see the notes after them.", "structure": {"cell": {"a": 8.798, "c": 5.87}, "sites": [["Bi", "6c", 0.0491, 0.3466, 0], ["B", "2a", 0, 0, 0.1851], ["Te", "2b", "1/3", "2/3", 0.5275], ["O", "6c", 0.079, 0.1799, 0.6798], ["O", "6c", 0.1249, 0.5842, 0.7161], ["O", "6c", 0.2141, 0.7538, 0.3395]], "relaxed_in": "r²SCAN", "starting_structure": "a measured one from the Crystallography Open Database"}, "values": {"host_band_gap_eV": 4.03, "stable_charges": [1, -1], "further_charges_may_be_stable": true, "transition_levels": [{"charges": "+1/-1", "above_valence_band_eV": 0.65, "below_conduction_band_eV": 3.38}], "formation_energy_with_fermi_level_at_valence_band_top_eV": {"+1": 1.24, "-1": 2.55}, "formation_energy_with_fermi_level_in_mid_gap_eV": 0.53, "growth_for_these_energies": {"favours_the_defect": "most", "chemical_potentials_from_elements_at_0_K_eV": {"Be": -4.86, "B": -5.23}, "in_equilibrium_with": ["O₂ gas at 1000 K and 1 bar", "solid Bi₆Te₂O₁₅", "solid BeO from the Materials Project"]}}, "ground_state": {"method": "r²SCAN", "program": "our DFT code", "energy_above_hull_meV_per_atom": 0, "magnetic_order": "none"}, "notes_on_the_results": {"notes": ["Aligned by the mean electrostatic potential, HSE06's valence-band top lies 0.51 eV below r²SCAN's, and its conduction-band bottom 0.21 eV above r²SCAN's, whose gap is 3.31 eV with the supercell's settings. These values leave out spin–orbit coupling, which narrows the ground state's gap by 0.45 eV. Unless it is said below, a deep level stays put while those edges move, so its depth changes by that edge's shift.", "The level (+1/−1) is where those two charges cross, but the charge 0 may be stable between them, since the search for a trapped hole found only one that has at most a quarter of its orbital on any one atom, and whose depth this method can't give. Such a carrier can still be a small polaron that one atom shares with its neighbours. By r²SCAN or r²SCAN+rVV10, with the self-interaction taken out, most that we examined had over two thirds of their orbital on seven atoms. The charge of +1 may not be stable at all, since the state at a charge of 0 may lie lower.", "At a charge of −1, it has 3 O at 1.53 Å, where B had 3 O at 1.37 Å. At a charge of +1, it has 3 O at 1.52 to 1.57 Å, where B had 3 O at 1.37 Å, and lies 0.3 Å off the site.", "These further numbers aren't settled. A state at a charge of 0 isn't counted, since a carrier might trap itself more deeply. If it is counted, then by r²SCAN's own states, at +1, 0 and −1, the metastable (0/−1) lies 0.12 eV above the valence-band top. A carrier in a wide orbital is counted from its band edge there, and moves with it from r²SCAN to HSE06. The energy of a hole in a wide orbital depends on the cell. At its one k-point, the perfect crystal's highest filled level lies 0.14 eV below the valence-band top. At a charge of 0 the search for a trapped hole found one that is bound by 0.63 eV, but only 22% of it lies on its leading atom. The distortion that traps the hole costs 0.81 eV, so that its light would peak at 2.59 eV.", "O₂ is taken as no richer than at 1000 K and 1 bar, and all else is at 0 K. With the Fermi level less than 1.48 eV below the conduction-band bottom its energy is below zero, so it would form until it had pushed the Fermi level back.", "The remaining notes are on the crystal's structure and ground state.", "Without spin–orbit coupling, a wide gap in r²SCAN of an oxide of Bi is typically within about 10% of the measured edge of absorption."]}, "run_times": {"this_property": ["Our DFT code, HSE06 single point with band energies (28 atoms, 36 k-points, bands at 4 k-points): 3.6 min on 16 vCPUs (AMD EPYC).", "Our DFT code, r²SCAN single point with band energies (28 atoms, 80 k-points, bands at 4 k-points): 34 s on 4 vCPUs (AMD EPYC).", "Our DFT code, r²SCAN DFPT Γ-point phonons, permittivity and Born charges with their ground state (28 atoms, 36 k-points, further k-points of its own for the field's response): 1.8 min on 16 vCPUs (AMD EPYC).", "pydefect, finite-size charge corrections, 12 runs: 2 to 6 s each on 4 vCPUs (AMD EPYC), summing to 41 s.", "Its runs, timed or not, include those on the perfect crystal, and any on an element, but not those behind its hull of competing phases."]}}